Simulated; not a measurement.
{"formula": "Na2CuPdF8", "space_group": "Cmmm", "property": "refractive index and optical absorption", "method": {"name": "r²SCAN by independent particles, moved to HSE06's gap, without excitons, local fields, phonons or spin–orbit coupling", "program": "dft", "known_error": "We have no test on magnets, and in our tests on 54 other crystals with direct gaps over 1.2 eV, it missed the refractive index measured below the gap by 3% on average."}, "notes": ["The onsets share the error of HSE06's gap. In our tests on 44 magnetic insulators of 3d metals, HSE06 missed the measured gap, mostly an edge of absorption, by 0.7 eV on average, and was usually too wide.", "The remaining notes are on the crystal's structure and ground state.", "r²SCAN can choose the wrong magnetic order, or give one to a crystal that really has none."], "caution": "Some of these results are doubtful; see the notes after them.", "structure": {"cell": {"a": 6.716, "b": 7.142, "c": 6.563}, "sites": [["Na", "4k", 0, 0, 0.2414], ["Cu", "2b", 0.5, 0, 0], ["Pd", "2c", 0.5, 0, 0.5], ["F", "4g", 0.2294, 0, 0], ["F", "4h", 0.216, 0, 0.5], ["F", "8n", 0, 0.3246, 0.2766]], "relaxed_in": "r²SCAN", "starting_structure": "a calculated one from the Alexandria database"}, "values": {"refractive_index_at_long_wavelengths": 1.6, "electronic_permittivity": 2.56, "refractive_index_at_589_nm": 1.64, "refractive_index_at_589_nm_by_polarisation": {"along a": 1.61, "along b": 1.54, "along c": 1.75}, "birefringence_at_long_wavelengths": 0.175, "birefringence_at_589_nm": 0.217, "abbe_number": 21, "onset_of_direct_absorption_at_1_per_μm_eV": 3.75, "onset_above_band_gap_eV": 0.09, "onset_of_direct_absorption_at_10_per_μm_eV": 3.75, "direct_absorption_at_589_nm_per_μm": 0, "efficiency_of_an_ideal_solar_cell_0.5_μm_thick_by_direct_absorption_percent": 0.4}, "ground_state": {"method": "r²SCAN", "program": "dft", "energy_above_hull_meV_per_atom": 35, "magnetic_order": "antiferromagnetic"}, "notes_on_the_results": {"notes": ["Every transition is moved up by 2.36 eV, which makes the least direct gap 3.75 eV, as in HSE06. The band gap in HSE06 is 3.66 eV, and without phonons nothing is absorbed between the two.", "The transition across r²SCAN's least direct gap is weak: its Kane energy 2|p|²/m is 0.10 eV, as a mean over polarisations (0.00 along a, 0.00 along b and 0.29 along c). No transition at that point up to 3.0 eV higher has a mean Kane energy of 1 eV. But absorption is strong just above that gap, so the transition across the least direct gap doesn't describe the edge.", "Some polarisation reaches 1 per μm at 3.75 eV, but from 4.03 to 4.23 eV none does, and only at 4.34 eV do they all. By axis, it is first reached at 4.24 eV along a, 4.24 eV along b and 3.75 eV along c. In between, the strongest absorption falls back to 0.37 per μm, at 4.17 eV.", "Up to 11 eV, the mean ε₂, smoothed by 0.1 eV, has peaks of 1.2 at 4.6 eV, 0.91 at 6.0 eV, 3.6 at 7.5 eV and 6.1 at 8.3 eV.", "The shift exceeds the gap that it corrects, so the strength of the absorption near the edge is uncertain. Where that absorption is strong, the index is uncertain too, even at long wavelengths. In a magnet one shift for all transitions is crude, and those within an ion's own shell, which colour many such crystals, are missing.", "A weaker band lies below the main absorption, and the onset at 1 per μm may be either's.", "The remaining notes are on the crystal's structure and ground state.", "Without a U, the gap in r²SCAN of a compound with moments on an open d shell can be several times too narrow."]}, "run_times": {"this_property": ["HSE06 single point with band energies (24 atoms, 30 k-points, bands at 9 k-points, spin-polarised): 56 s on 16 vCPUs (Intel Xeon).", "r²SCAN single point with independent-particle optics (24 atoms, 128 k-points, 190 bands, k·p interpolation between the k-points, spin-polarised): 2.2 min on 16 vCPUs (Intel Xeon).", "r²SCAN single point with independent-particle optics (24 atoms, 128 k-points, 1 k-point for the optics, 41 empty bands, spin-polarised): 49 s on 16 vCPUs (Intel Xeon).", "Together these used 64 vCPU-minutes."]}}